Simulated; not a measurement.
{"formula": "TiP2", "space_group": "Pnma", "property": "Raman spectrum", "method": {"name": "harmonic modes at Γ, from force constants by perturbation theory in r²SCAN", "program": "The DFT code, with our own scripts for the modes and their symmetries", "known_error": "In our tests on 8 metals, half of 23 measured Raman lines were met within 2.1%, but three were 13 to 15% off."}, "notes": ["Only a few kinds of bond are examined in naming a mode's motion, so it may also stretch others.", "The lines' areas aren't calculated.", "The k-points can move a metal's low modes far: in our tests a denser mesh raised one by half in one metal, and made a large imaginary one real in another."], "caution": "Some of these results are doubtful; see the notes after them.", "structure": {"cell": {"a": 6.158, "b": 3.351, "c": 8.268}, "sites": [["Ti", "4c", 0.2329, 0.25, 0.166], ["P", "4c", 0.0884, 0.25, 0.8624], ["P", "4c", 0.1208, 0.25, 0.46]], "relaxed_in": "r²SCAN", "starting_structure": "a calculated one from the Materials Project"}, "values": {"lines_allowed_by_symmetry": 18, "strongest_line_cm-1": null, "strongest_line_percent_of_area": null, "strongest_line_efficiency_1e-9_per_cm_per_sr": null, "total_efficiency_1e-9_per_cm_per_sr": null, "lines": [{"frequency_cm-1": 123, "symmetry": "B1g", "kinetic_energy_and_motion": "Ti 54%, P 46%"}, {"frequency_cm-1": 166, "symmetry": "Ag", "kinetic_energy_and_motion": "P 52%, Ti 48%"}, {"frequency_cm-1": 203, "symmetry": "B3g", "kinetic_energy_and_motion": "Ti 74%, P 26%"}, {"frequency_cm-1": 212, "symmetry": "Ag", "kinetic_energy_and_motion": "Ti 63%, P 37%"}, {"frequency_cm-1": 232, "symmetry": "B3g", "kinetic_energy_and_motion": "P 90%; stretches P–P"}, {"frequency_cm-1": 247, "symmetry": "B2g", "kinetic_energy_and_motion": "Ti 53%, P 47%"}, {"frequency_cm-1": 268, "symmetry": "B2g", "kinetic_energy_and_motion": "P 72%, Ti 28%"}, {"frequency_cm-1": 283, "symmetry": "B1g", "kinetic_energy_and_motion": "P 87%"}, {"frequency_cm-1": 287, "symmetry": "Ag", "kinetic_energy_and_motion": "P 73%, Ti 27%; stretches P–P"}, {"frequency_cm-1": 294, "symmetry": "Ag", "kinetic_energy_and_motion": "P 84%, Ti 16%"}, {"frequency_cm-1": 296, "symmetry": "B2g", "kinetic_energy_and_motion": "P 63%, Ti 37%"}, {"frequency_cm-1": 329, "symmetry": "B1g", "kinetic_energy_and_motion": "P 67%, Ti 33%; stretches P–P"}, {"frequency_cm-1": 332, "symmetry": "B2g", "kinetic_energy_and_motion": "Ti 68%, P 32%"}, {"frequency_cm-1": 336, "symmetry": "B3g", "kinetic_energy_and_motion": "P 84%, Ti 16%; stretches P–P"}, {"frequency_cm-1": 352, "symmetry": "B2g", "kinetic_energy_and_motion": "P 92%"}, {"frequency_cm-1": 362, "symmetry": "Ag", "kinetic_energy_and_motion": "P 78%, Ti 22%; stretches P–P"}, {"frequency_cm-1": 393, "symmetry": "B2g", "kinetic_energy_and_motion": "P 94%; stretches P–P"}, {"frequency_cm-1": 426, "symmetry": "Ag", "kinetic_energy_and_motion": "P 75%, Ti 25%; stretches P–P"}], "optical_modes_by_where_symmetry_allows_them": {"Raman": "6Ag + 3B1g + 6B2g + 3B3g", "infrared": "5B1u + 2B2u + 5B3u", "neither Raman nor infrared": "3Au"}}, "ground_state": {"method": "r²SCAN", "program": "dft", "energy_above_hull_meV_per_atom": 0, "magnetic_order": "none"}, "notes_on_the_results": {"notes": ["In r²SCAN the crystal has no gap, so any laser would be in resonance.", "A separate calculation of its harmonic spectrum, by frozen waves, found no imaginary mode at its own wavevectors."]}, "run_times": {"this_property": ["r²SCAN DFPT Γ-point phonons with their ground state (12 atoms, 528 k-points): 10 min on 16 vCPUs (AMD EPYC)."]}}